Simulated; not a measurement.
{"material": "amorphous SiO₂/largely crystalline HfO₂ with an oxide layer of 75% Hg and 25% Ta", "family": "dipole layers between amorphous silica and largely crystalline hafnia", "design": {"dopant": "Hg", "codopant": "Ta", "share": 25}, "added_cations_1e14_per_cm2": {"Hg": 5.44, "Ta": 1.81}, "method": "Learned potentials made this structure. NEP89 quenched the two films, and PET-MAD relaxed them, and then, with every mass set to 25 u, melted the middle of the stack at 5000 K, held it at 3200 K for 4.5 ps, cooled it to 1400 K in 9 ps and then to 100 K, and relaxed it. r²SCAN at 500 eV (PAW, Γ point, dipole correction) then relaxed it for up to 12 steps, towards 0.12 eV/Å. Atoms tagged 0 stayed where the potentials put them, and those tagged 2 moved as one body. The undoped stacks' and crystalline oxides' values were calculated beforehand in the DFT code, with the same PAW files. A threshold shift is the vacuum step of a blank, which is the same stack with a layer of HfO₂, less this stack's.", "check_against_measurements": "This method missed its check: for six elements, differences between mean shifts were 0.32 V off, where 0.25 was allowed and predicting no change gives 0.44. That supports a large change's direction, and not its size. The other quantities are unchecked. No measured shift was compared for Hg.", "limits": "There is no silicon channel, gate metal or fixed charge, and the layer was put at the interface by hand. The potentials have no explicit long-range electrostatics. PET-MAD's energies favour large dipoles more than r²SCAN's do, so it probably exaggerates differences between layers. The slab's free faces can set its gap. The melt's height is fixed by an assumed volume for each oxide, which the added thickness mostly repeats.", "note": "This is one small glass. Its step scatters from glass to glass by 0.6 to 1.2 V, depending on the layer, so only the mean of many is a prediction. A state's shares are as the DFT code divides it among the atoms, and another division would give other shares.", "zero_of_the_shifts": "The blank only adds HfO₂ to HfO₂, which should shift nothing, yet its vacuum step lies 0.26 ± 0.05 V from that of the stack with no layer, for an unknown cause. So the zero of these shifts is unsure by about that much, and those from the blank were mostly more negative than the measured ones.", "r2SCAN": {"vacuum_step_hafnia_less_silica_eV": -0.858, "slab_gap_eV": 1.926, "highest_filled_state_shares": {"Si": 0.0, "O": 0.81, "Hf": 0.05, "Ta": 0.0, "Hg": 0.14}, "lowest_empty_state_shares": {"Si": 0.02, "O": 0.48, "Hf": 0.03, "Ta": 0.01, "Hg": 0.46}, "threshold_shift_V": -0.621, "largest_force_left_eV_per_angstrom": 0.051, "dopants": {"Hg": {"effective_coordination_number": 2.99, "oxygen_bond_angstrom": 2.127, "share_of_its_oxygens_on_Si": 0.32, "share_of_its_oxygens_on_Hf": 0.63}, "Ta": {"effective_coordination_number": 5.19, "oxygen_bond_angstrom": 1.954, "share_of_its_oxygens_on_Si": 0.18, "share_of_its_oxygens_on_Hf": 0.64}}, "Si_O_Si_bridges": 44, "oxygens_on_one_Si": 8, "O_O_bonds": 0}, "structure_from_the_learned_potentials": {"cell_angstrom": [10.5, 10.5, 29.0], "elements": "Si O Si O O O O O O Si O O Si O O O Si O O O Si O O O Si O O O O O Si O Si Si Si Si Si Si O O O O O Si Si O O O Si O O Si O Si Si O O Si O Si O O O O Si O O O O O Si O O Hf O O O O O O O O Hf Hf O Hf O O Hf O O O O O O O O O Hf Hf Hf Hf Hf Hf Hf O Hf O O O O O Hf Hf Hf Hf O O O Hf O O O Hf O O O Hf O O O O O Hf Hf O O O O Hf O Hf O O Ta O Hg O O O O Hg O Hg Hg O O O Hg O Hg O Ta", "tags": "0010100110000100011111110000010100001110001101101101011001100100011011102112212211121121212121122212121112211112112122112222112222121221121212211111111111111111111", "positions_angstrom": [[4.132, 8.754, 5.873], [2.688, 8.373, 5.171], [10.29, 9.864, 12.231], [7.721, 10.191, 6.234], [8.696, 9.695, 11.924], [3.812, 10.216, 6.481], [1.936, 1.716, 5.992], [4.102, 2.919, 10.147], [4.543, 8.674, 12.073], [5.612, 3.394, 6.585], [0.353, 2.418, 8.081], [10.269, 0.332, 6.587], [8.254, 7.881, 8.408], [9.249, 2.638, 10.277], [8.756, 3.938, 7.843], [3.432, 5.638, 8.291], [9.342, 2.672, 8.675], [1.816, 1.972, 10.61], [2.246, 7.225, 12.148], [6.418, 1.73, 9.941], [3.739, 7.415, 11.492], [6.202, 4.351, 10.697], [9.038, 4.762, 15.089], [1.223, 6.635, 9.872], [0.407, 1.832, 6.543], [3.043, 1.366, 8.261], [9.001, 9.326, 8.391], [4.945, 4.82, 6.162], [0.233, 7.231, 5.493], [0.691, 9.089, 11.08], [9.237, 6.753, 5.931], [3.554, 7.68, 9.887], [8.638, 3.799, 6.217], [2.546, 6.866, 8.916], [3.883, 5.871, 6.736], [1.753, 7.31, 6.018], [0.898, 7.477, 11.251], [2.567, 0.971, 14.358], [3.813, 0.324, 10.696], [9.83, 2.774, 5.716], [2.514, 5.866, 5.841], [5.71, 3.415, 8.189], [0.315, 3.593, 12.092], [1.114, 2.188, 12.035], [7.04, 8.724, 6.015], [5.909, 4.582, 13.415], [0.101, 0.966, 12.232], [8.46, 1.379, 8.197], [5.671, 3.111, 9.782], [8.263, 3.424, 12.774], [4.424, 7.41, 6.761], [8.581, 6.509, 11.178], [5.634, 8.903, 5.211], [5.995, 5.323, 11.988], [9.262, 3.688, 11.557], [9.16, 6.843, 7.554], [8.917, 5.226, 5.503], [3.212, 1.604, 9.879], [8.094, 7.395, 9.91], [3.354, 1.25, 6.692], [6.888, 8.104, 7.537], [9.964, 7.014, 11.879], [7.098, 3.296, 5.92], [4.581, 2.198, 6.181], [8.854, 0.055, 7.347], [1.379, 0.567, 15.356], [5.606, 0.499, 12.681], [1.863, 7.658, 7.638], [7.26, 6.375, 12.106], [4.596, 6.098, 11.778], [4.276, 10.269, 12.162], [8.114, 7.74, 5.268], [9.169, 1.547, 23.775], [6.816, 1.587, 18.672], [8.024, 5.111, 20.153], [6.36, 1.544, 23.825], [9.17, 5.049, 23.772], [8.519, 6.104, 17.857], [1.43, 3.295, 22.013], [3.925, 8.545, 23.776], [5.466, 0.022, 18.217], [8.134, 3.203, 18.283], [1.572, 8.489, 18.61], [10.464, 10.294, 23.401], [5.374, 1.608, 20.089], [4.168, 3.288, 19.675], [3.92, 1.552, 23.771], [2.728, 10.168, 18.129], [7.797, 1.546, 22.302], [7.92, 10.298, 18.243], [3.961, 6.794, 21.816], [2.856, 1.618, 20.171], [9.176, 8.547, 23.775], [6.11, 8.728, 16.529], [1.275, 5.386, 16.31], [3.917, 5.049, 23.776], [6.359, 5.045, 23.826], [3.955, 3.302, 21.816], [6.85, 4.917, 18.315], [5.214, 6.796, 23.401], [10.236, 9.737, 15.578], [2.549, 5.047, 22.3], [9.606, 3.174, 19.66], [9.417, 6.666, 19.678], [4.337, 6.785, 19.713], [6.68, 3.296, 22.012], [10.467, 6.796, 23.397], [5.336, 4.991, 19.786], [6.552, 4.862, 16.186], [8.082, 1.499, 20.225], [0.016, 1.352, 19.691], [9.206, 3.294, 21.818], [1.644, 5.04, 18.451], [9.852, 6.07, 16.333], [7.797, 5.046, 22.301], [4.012, 10.464, 19.721], [9.209, 10.294, 21.817], [1.11, 5.046, 23.823], [9.774, 7.824, 15.673], [9.474, 10.187, 19.59], [1.11, 1.545, 23.829], [6.366, 8.547, 23.827], [6.683, 10.295, 22.009], [5.209, 3.296, 23.399], [8.603, 0.145, 15.332], [6.94, 2.372, 15.205], [6.685, 6.797, 22.015], [5.217, 10.294, 23.4], [1.433, 10.296, 22.013], [3.96, 10.292, 21.818], [8.009, 8.361, 19.871], [9.21, 6.797, 21.815], [3.08, 3.642, 17.984], [2.552, 8.547, 22.302], [2.546, 1.546, 22.302], [3.037, 10.392, 13.239], [2.836, 5.042, 20.178], [1.436, 6.798, 22.007], [0.459, 3.37, 18.081], [10.46, 3.294, 23.402], [3.863, 1.397, 15.264], [7.802, 8.546, 22.303], [1.117, 8.544, 23.824], [2.811, 8.619, 20.223], [6.555, 8.793, 18.388], [0.17, 9.305, 13.665], [4.934, 10.251, 15.87], [5.265, 8.703, 19.84], [2.119, 2.273, 13.375], [2.947, 6.876, 18.279], [6.029, 6.888, 18.39], [7.151, 0.212, 13.99], [0.395, 6.801, 18.148], [2.134, 4.113, 14.884], [4.535, 3.731, 16.033], [0.102, 8.509, 20.023], [9.003, 5.034, 10.709], [0.099, 9.724, 17.718], [7.615, 0.503, 10.888], [0.122, 5.002, 19.924], [1.559, 1.524, 17.801], [5.62, 3.146, 18.089], [7.363, 3.991, 14.584]]}, "structure_after_r2SCAN": {"cell_angstrom": [10.5, 10.5, 29.0], "elements": "Si O Si O O O O O O Si O O Si O O O Si O O O Si O O O Si O O O O O Si O Si Si Si Si Si Si O O O O O Si Si O O O Si O O Si O Si Si O O Si O Si O O O O Si O O O O O Si O O Hf O O O O O O O O Hf Hf O Hf O O Hf O O O O O O O O O Hf Hf Hf Hf Hf Hf Hf O Hf O O O O O Hf Hf Hf Hf O O O Hf O O O Hf O O O Hf O O O O O Hf Hf O O O O Hf O Hf O O Ta O Hg O O O O Hg O Hg Hg O O O Hg O Hg O Ta", "tags": "0010100110000100011111110000010100001110001101101101011001100100011011102112212211121121212121122212121112211112112122112222112222121221121212211111111111111111111", "positions_angstrom": [[4.132, 8.754, 5.873], [2.688, 8.373, 5.171], [10.297, 9.811, 12.129], [7.721, 10.191, 6.234], [8.712, 9.637, 11.82], [3.812, 10.216, 6.481], [1.936, 1.716, 5.992], [4.114, 2.918, 10.159], [4.534, 8.688, 12.065], [5.612, 3.394, 6.585], [0.353, 2.418, 8.081], [10.269, 0.332, 6.587], [8.254, 7.881, 8.408], [9.27, 2.615, 10.271], [8.756, 3.938, 7.843], [3.432, 5.638, 8.291], [9.342, 2.672, 8.675], [1.839, 1.981, 10.606], [2.238, 7.239, 12.135], [6.443, 1.766, 9.98], [3.729, 7.428, 11.482], [6.201, 4.396, 10.646], [9.052, 4.612, 14.983], [1.237, 6.58, 9.868], [0.407, 1.832, 6.543], [3.043, 1.366, 8.261], [9.001, 9.326, 8.391], [4.945, 4.82, 6.162], [0.233, 7.231, 5.493], [0.692, 9.057, 10.964], [9.237, 6.753, 5.931], [3.546, 7.696, 9.881], [8.638, 3.799, 6.217], [2.546, 6.866, 8.916], [3.883, 5.871, 6.736], [1.753, 7.31, 6.018], [0.9, 7.456, 11.215], [2.54, 0.926, 14.283], [3.831, 0.299, 10.604], [9.83, 2.774, 5.716], [2.514, 5.866, 5.841], [5.71, 3.415, 8.189], [0.274, 3.571, 12.101], [1.06, 2.162, 11.973], [7.04, 8.724, 6.015], [5.868, 4.498, 13.345], [0.087, 0.924, 12.17], [8.46, 1.379, 8.197], [5.677, 3.127, 9.775], [8.212, 3.326, 12.703], [4.424, 7.41, 6.761], [8.573, 6.5, 11.171], [5.634, 8.903, 5.211], [5.98, 5.319, 11.96], [9.226, 3.664, 11.527], [9.16, 6.843, 7.554], [8.917, 5.226, 5.503], [3.229, 1.611, 9.854], [8.08, 7.379, 9.908], [3.354, 1.25, 6.692], [6.888, 8.104, 7.537], [9.968, 6.993, 11.853], [7.098, 3.296, 5.92], [4.581, 2.198, 6.181], [8.854, 0.055, 7.347], [1.34, 0.5, 15.231], [5.554, 0.541, 12.634], [1.863, 7.658, 7.638], [7.269, 6.336, 12.125], [4.594, 6.117, 11.776], [4.264, 10.28, 12.08], [8.114, 7.74, 5.268], [9.252, 1.433, 23.526], [6.92, 1.485, 18.445], [8.108, 5.015, 19.92], [6.443, 1.431, 23.576], [9.253, 4.935, 23.524], [8.532, 6.084, 17.658], [1.513, 3.182, 21.765], [4.008, 8.432, 23.527], [5.559, -0.066, 17.993], [8.238, 3.119, 18.056], [1.666, 8.376, 18.359], [10.547, 10.18, 23.153], [5.465, 1.502, 19.864], [4.256, 3.18, 19.458], [4.003, 1.438, 23.522], [2.844, 10.024, 17.858], [7.88, 1.433, 22.053], [8.007, 10.18, 17.989], [4.044, 6.681, 21.568], [2.94, 1.53, 19.881], [9.259, 8.434, 23.527], [6.143, 8.654, 16.291], [1.281, 5.295, 15.983], [4.0, 4.936, 23.528], [6.442, 4.931, 23.578], [4.038, 3.189, 21.567], [6.918, 4.84, 18.184], [5.297, 6.682, 23.153], [10.196, 9.65, 15.416], [2.632, 4.933, 22.051], [9.703, 3.058, 19.424], [9.505, 6.584, 19.457], [4.401, 6.699, 19.474], [6.763, 3.182, 21.764], [10.55, 6.682, 23.149], [5.404, 4.905, 19.615], [6.519, 4.84, 16.016], [8.185, 1.383, 19.971], [0.101, 1.228, 19.429], [9.289, 3.181, 21.57], [1.714, 4.957, 18.204], [9.818, 6.049, 16.138], [7.88, 4.933, 22.053], [4.109, 10.362, 19.484], [9.292, 10.181, 21.569], [1.194, 4.933, 23.574], [9.578, 7.766, 15.43], [9.547, 10.069, 19.359], [1.193, 1.431, 23.58], [6.449, 8.434, 23.579], [6.766, 10.181, 21.761], [5.292, 3.183, 23.151], [8.669, 0.206, 15.11], [6.838, 2.314, 15.163], [6.768, 6.684, 21.766], [5.3, 10.181, 23.151], [1.516, 10.183, 21.765], [4.043, 10.179, 21.57], [8.088, 8.254, 19.626], [9.293, 6.684, 21.567], [3.216, 3.613, 17.631], [2.635, 8.434, 22.053], [2.629, 1.433, 22.054], [2.967, 10.454, 13.077], [2.895, 4.897, 19.898], [1.519, 6.684, 21.759], [0.59, 3.253, 17.842], [10.543, 3.181, 23.153], [3.825, 1.372, 15.17], [7.885, 8.433, 22.054], [1.2, 8.431, 23.576], [2.908, 8.492, 19.959], [6.625, 8.688, 18.152], [0.235, 9.223, 13.534], [4.897, 10.163, 15.719], [5.359, 8.619, 19.609], [2.032, 2.301, 13.378], [3.012, 6.758, 18.019], [6.058, 6.789, 18.165], [7.117, 0.221, 13.888], [0.467, 6.689, 17.84], [1.508, 3.86, 14.672], [4.62, 3.598, 15.964], [0.195, 8.383, 19.77], [8.988, 5.018, 10.704], [0.17, 9.59, 17.486], [7.627, 0.481, 10.846], [0.197, 4.911, 19.645], [1.657, 1.389, 17.606], [5.73, 3.066, 17.941], [7.336, 3.904, 14.496]]}, "run_times": ["melt and quench of 2 cells with the learned potential PET-MAD, 64 runs (163 atoms): 2,090 to 4,747 s each on 4 vCPUs (AMD EPYC, Intel Xeon).", "r²SCAN relaxation, 121 runs (163 atoms): 178 to 1,068 s each on 16 vCPUs (AMD EPYC, Intel Xeon).", "HSE06 single point, 3 runs (163 atoms): 569 to 988 s each on 16 vCPUs (AMD EPYC, Intel Xeon)."]}